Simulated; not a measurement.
{"formula": "MgCd3S4", "space_group": "P-43m", "property": "point defect", "of": {"defect": "Li on Cd's site"}, "method": {"name": "r²SCAN+rVV10 supercell at one k-point, searched from several starting structures in PBEsol, corrected for its size, and set against HSE06's band edges", "program": "VASP 6.6.1, with our DFT code for the band edges and the permittivity, and pydefect 0.10.1 for the correction", "known_error": "Twenty-four acceptors' levels were 0.26 eV from measured ones on average, and mostly too deep, and localised holes were up to 0.8 eV too deep; formation energies were 0.5 eV off for Schottky and Frenkel pairs, nearly all in halides, and a like calculation of neutral oxygen vacancies was 0.8 eV off."}, "notes": ["Charges from +3 to −1 were calculated, in a supercell of 48 atoms whose images lie 10.0 Å apart. There, at one mean-value k-point, away from Γ, VASP relaxed 15 defect structures with PBEsol, and then, with r²SCAN+rVV10, the best at each charge that the defect held. A relaxation stops, often at its first step in the second functional, once it is predicted to gain under 4 meV more in the first or 8 meV in the second, and that gain is counted. One that runs out of steps may have up to 50 meV left. The size correction (after Kumagai and Oba) uses a static permittivity of 8.1.", "The remaining notes are on the crystal's structure and ground state.", "The gap in r²SCAN+rVV10 is typically 20 to 30% too narrow, by our tests."], "caution": "Some of these results are doubtful; see the notes after them.", "values": {"host_band_gap_eV": 2.7, "stable_charges": [1, 0, -1], "transition_levels": [{"charges": "+1/0", "above_valence_band_eV": null, "below_conduction_band_eV": null}, {"charges": "0/-1", "above_valence_band_eV": 0.52, "below_conduction_band_eV": 2.17, "kind": "hole localised at the defect"}], "formation_energy_with_fermi_level_at_valence_band_top_eV": {"+1": 1.0, "0": 1.27, "-1": 1.79}, "formation_energy_with_fermi_level_in_mid_gap_eV": 0.44, "growth_for_these_energies": {"favours_the_defect": "most", "chemical_potentials_from_elements_at_0_K_eV": {"Li": -2.26, "Cd": -1.56}, "in_equilibrium_with": ["the phases into which the crystal would decompose, in its place", "solid CdS from the Materials Project", "solid MgS from the Materials Project", "solid Li₂S from the Materials Project", "solid MgS₂ (structure by analogy)"]}, "unpaired_electrons": {"+1": 0, "0": 1, "-1": 0}, "capture_of_a_carrier": {"charge_before": 0, "captures": "electron", "zero_phonon_line_eV": 2.17, "relaxation_energy_eV": 0.75, "mean_phonon_energy_meV": 23, "huang_rhys_factor": 31.9, "classical_barrier_to_nonradiative_capture_eV": 0.68, "emission_peak_if_radiative_eV": 1.42, "emission_width_at_300_K_eV": 0.48}}, "structure": {"cell": {"a": 5.798}, "sites": [["Mg", "1a", 0, 0, 0], ["Cd", "3c", 0, 0.5, 0.5], ["S", "4e", 0.2435, 0.2435, 0.2435]], "relaxed_in": "r²SCAN+rVV10", "starting_structure": "a calculated one from the Alexandria database"}, "ground_state": {"method": "r²SCAN+rVV10", "program": "our DFT code", "energy_above_hull_meV_per_atom": 17, "magnetic_order": "none"}, "notes_on_the_results": {"notes": ["Aligned by the mean electrostatic potential, HSE06's valence-band top lies 0.38 eV below r²SCAN+rVV10's, and its conduction-band bottom 0.22 eV above r²SCAN+rVV10's, whose gap is 2.09 eV with the supercell's settings. Unless it is said below, a deep level stays put while those edges move, so its depth changes by that edge's shift.", "The level (+1/0) isn't settled, since if the localised hole comes out too deep, it comes out too near the valence band. The crossing (+1/−1) doesn't depend on that, and lies 0.39 eV above the valence-band top. At the level (0/−1) the hole is localised on a single S (one with 2 Cd, 1 Li and 1 Mg neighbours). Its energy is taken from the orbital that it empties, in the distorted cell with that orbital filled, since r²SCAN would spread it out, and moves with the valence-band top from r²SCAN to HSE06.", "At a charge of −1, it has 4 S at 2.44 Å, where Cd had 4 S at 2.53 Å. At a charge of +1, it has 4 S at 2.31 to 2.44 Å, where Cd had 4 S at 2.53 Å, and lies 0.4 Å off the site, and 2 S atoms have moved 1.0 Å off their sites, and two S have formed a bond of 2.12 Å. At a charge of 0 the defect has the localised hole. 71% of its orbital is on one S. The S's bond to Mg, of 2.41 Å, lengthens by 0.08 Å, its bond to Li, of 2.44 Å, lengthens by 0.70 Å, and its 2 bonds to Cd, of 2.50 Å, lengthen by 0.09 Å. The S moves 0.42 Å relative to those neighbours.", "These energies put the crystal 17 meV per atom above its competing phases of other formulas, which is within the functional's error, so it is taken as level with them, which narrows the chemical potentials' range or fixes them.", "At a charge of 0 the defect can capture an electron from the conduction-band bottom, which frees 2.17 eV. The atoms then move, by 4.3 amu^½ Å in mass-weighted distance, and give 0.75 eV to phonons, so the emission peaks at 1.42 eV. Of that relaxation, 0.16 eV is the correction for the cell's size, mostly for the ions' polarisation beyond it. The motion and its forces are only those within the cell. By the forces that set off that motion, the phonons' mean energy is 23 meV, and so the Huang–Rhys factor is 32. That makes the band 0.31 eV wide at half its height in the cold, and 0.48 eV at 300 K. The two states' parabolas cross 0.68 eV up, which is the classical barrier to capture without light. Any error in HSE06's gap passes into these energies. Stiff modes rule the phonons' mean energy, so the Huang–Rhys factor is a lower bound. In our tests in GaN, this method's emission peaks were 0.15 to 0.9 eV too low.", "These numbers aren't settled, and are only for information. Counted from the valence-band top, the runs put the level (+1/0) at 0.26 eV.", "With the Fermi level less than 0.90 eV below the conduction-band bottom its energy is below zero, so it would form until it had pushed the Fermi level back.", "The charge 0 is stable by only 0.13 eV, which is within this method's error, so it may not be stable at all. This Li has no valence electron left to give once the defect's charge is −1, so at +1 the further holes are on the host's atoms. Only the nearest neighbours are listed, so longer bonds may be left out. HSE06 often makes so wide a gap too narrow, by a few tenths of an eV or, in the widest, by over 2 eV, so levels may lie further from one edge or both than is given, and one just inside the true gap may be missed. The edges' error also passes into the formation energies of charged states, and of those with a shallow or localised carrier."]}, "run_times": {"this_property": ["Our DFT code, r²SCAN single point, 2 runs (8 atoms): 6 s (54 k-points) and 8 s (256 k-points) on 4 vCPUs (AMD EPYC).", "Our DFT code, r²SCAN single point with band energies, 3 runs (8 atoms): from 7 s (54 k-points, bands at 2 k-points) to 9 s (54 k-points, bands at 19 k-points) on 4 vCPUs (AMD EPYC), summing to 24 s.", "Our DFT code, HSE06 single point (8 atoms, 54 k-points): 14 s on 16 vCPUs (AMD EPYC).", "Our DFT code, r²SCAN DFPT Γ-point phonons, permittivity and Born charges with their ground state (8 atoms, 5×5×5 k-mesh, further k-points of its own for the field's response): 25 s on 16 vCPUs (AMD EPYC).", "pydefect, finite-size charge corrections, 19 runs: 2 to 3 s each on 4 vCPUs (AMD EPYC), summing to 47 s.", "Its runs, timed or not, include those on the perfect crystal, and any on an element, but not those behind its hull of competing phases."]}}